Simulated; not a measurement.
{"material": "amorphous Mg₀.₉Hf₀.₁O₁.₁ on monolayer WSe₂", "family": "amorphous insulators on monolayer channels", "design": {"channel": "WSe2", "host": "Mg", "guest": "Hf", "share": 0.1, "nitrogen": 0}, "what": "one periodic stack of amorphous Mg₀.₉Hf₀.₁O₁.₁ and monolayer WSe₂, with two interfaces", "formula": "Hf7Mg64W12H8O82Se24", "method": "A stack is periodic, with one perfect trigonal prismatic sheet of 12 formula units between the two faces of a film of the insulator. The film was melted and quenched alone by the learned potential PET-MAD, with every mass set to 25 u, and four hydrogens on each face, which extra anions balance (two H₂O in an oxide). Restraints kept it within 21 Å, the anions apart, and each hydrogen on an anion near its face. That potential, with D3's dispersion, laid the sheet on the film and set the stack's height. Then r²SCAN+rVV10 relaxed its atoms for up to about eight steps at Γ, and r²SCAN at one other k-point lined up the sheet and the film's middle by the potentials at their atoms. The insulator's edges are medians over 6 cells of the glass alone, which PET-MAD quenched and r²SCAN relaxed. They are from PBE0 with 1/ε∞ of exact exchange, in one snapshot of PET-MAD's zero-point and 300 K vibrations. The sheet is cut from the 2H crystal, as r²SCAN+rVV10 relaxes that. Its edges are the free sheet's in HSE06, each moved as spin–orbit coupling moves r²SCAN's. The code is our DFT code, but for the crystal, the spin–orbit shifts and the glass's ε∞, which are VASP's.", "check_against_measurements": {"summary": "This method failed its check, against 20 barriers for holes by photoemission on MoS₂ and WS₂ of one or more layers. A change of insulator was 1.31 eV off (root mean square), where 0.5 was allowed and predicting no change gives 1.28. The values were 1.0 eV off, and the worst, one each of TiO₂ and ZnO, 2.5 eV. Three changes of channel on silica were 0.95 eV off, against 0.57. Six conduction edges by internal photoemission were from 0.4 eV too low to 1.4 eV too high. These figures are from before hydrogen was tethered to the anions in the melt. The channel's gap, which the barrier for electrons subtracts, is unchecked, as are the density, the permittivity and the bonds.", "properties": {}}, "caveats": ["The barriers rest on the dipoles of the film's faces, which the potential and the assumed amount of hydrogen set, and the standard errors leave that out. The potential feels no long-range field, and nothing keeps a film unpolarised. So a stack's barriers are for the film's middle, between faces whose own can differ by 2 eV. An insulator that is grown on a sheet may meet it quite differently, and its screening of the sheet's gap isn't included.", "A stack has a gap if r²SCAN gives it over 0.3 eV at its one k-point. The others are averaged in, and the mean is unsound if they are the majority.", "By our own rule, a cell is partly crystallised if its cations' strongest Bragg peak is over half a perfect crystal's. Glassy ones have 0.15 to 0.4 of it, and some lie between.", "The hybrid's gaps of these glasses can miss those of real films by about 2 eV either way. Silica's is 9.9 eV against a measured 8.9 (Afanas'ev and Stesmans, 2000).", "The quick quench leaves defects in some films, such as molecules of water, or silicon with under four anions."], "this_stack": {"electron_barrier_ev": 2.18, "hole_barrier_ev": 1.911, "r2scan_gap_at_one_k_point_ev": 2.044}, "mean_of_all_stacks": {"electron_barrier_ev": 2.416, "hole_barrier_ev": 1.674, "percent_with_a_gap": 100.0}, "partly_crystallised": false, "strongest_bragg_peak_of_the_cations": 0.199, "closest_pair_across_without_hydrogen": {"atoms": "Se–Mg", "angstrom": 2.68}, "hydrogens_on_no_anion": 0, "oxygens_with_two_or_more_hydrogens": 0, "quench_ps": 15.3, "structure_from_learned_potential": {"lattice_angstrom": [[11.424, 0.0, 0.0], [-5.712, 9.894, 0.0], [0.0, 0.0, 25.75]], "sites_fractional": [["W", 0.183, 0.6772, 0.0655], ["Se", 0.8483, 0.3442, 0.0001], ["Se", 0.8482, 0.3431, 0.1293], ["W", 0.3467, 0.0094, 0.065], ["Se", 0.0159, 0.6776, 0.002], ["Se", 0.0144, 0.6771, 0.1291], ["W", 0.1812, 0.1764, 0.0645], ["Se", 0.8479, 0.8422, 0.0003], ["Se", 0.8477, 0.8434, 0.1302], ["W", 0.349, 0.5098, 0.0648], ["Se", 0.0144, 0.1759, 0.9998], ["Se", 0.0154, 0.1762, 0.1292], ["W", 0.5115, 0.84, 0.065], ["Se", 0.1815, 0.51, 0.0007], ["Se", 0.1819, 0.5082, 0.1289], ["W", 0.5137, 0.3446, 0.0647], ["Se", 0.1806, 0.0089, 0.0001], ["Se", 0.1814, 0.0111, 0.1298], ["W", 0.6808, 0.6771, 0.0655], ["Se", 0.3476, 0.3433, 0.9997], ["Se", 0.347, 0.3427, 0.1296], ["W", 0.8497, 0.0094, 0.0649], ["Se", 0.5148, 0.6763, 0.0], ["Se", 0.5135, 0.6756, 0.1303], ["W", 0.6813, 0.1781, 0.0646], ["Se", 0.3475, 0.8431, 0.0007], ["Se", 0.3478, 0.8438, 0.1302], ["W", 0.8469, 0.5096, 0.0653], ["Se", 0.5139, 0.1769, 0.0005], ["Se", 0.5136, 0.178, 0.1281], ["W", 0.0145, 0.845, 0.0654], ["Se", 0.6812, 0.511, 0.001], ["Se", 0.6805, 0.5098, 0.1299], ["W", 0.0144, 0.342, 0.0647], ["Se", 0.6804, 0.0088, 0.0006], ["Se", 0.6793, 0.008, 0.1268], ["Mg", 0.8993, 0.9537, 0.408], ["Mg", 0.4649, 0.7692, 0.6846], ["O", 0.9765, 0.7356, 0.3247], ["O", 0.6428, 0.8968, 0.6506], ["Mg", 0.5741, 0.1135, 0.5181], ["O", 0.3538, 0.8456, 0.7122], ["Mg", 0.3789, 0.8467, 0.8624], ["Mg", 0.8572, 0.6494, 0.5746], ["Mg", 0.3866, 0.5316, 0.4933], ["Mg", 0.6636, 0.2386, 0.3237], ["O", 0.1879, 0.0623, 0.5133], ["Mg", 0.2366, 0.0158, 0.8364], ["Mg", 0.2205, 0.6579, 0.2829], ["O", 0.2031, 0.3299, 0.4898], ["Mg", 0.6728, 0.0399, 0.2275], ["O", 0.0584, 0.5419, 0.2376], ["Mg", 0.0488, 0.7165, 0.87], ["O", 0.4115, 0.4555, 0.7676], ["O", 0.8164, 0.3866, 0.6819], ["O", 0.4683, 0.0859, 0.3398], ["Mg", 0.6235, 0.9295, 0.356], ["O", 0.1572, 0.2621, 0.7099], ["O", 0.5029, 0.3267, 0.6484], ["Mg", 0.9631, 0.3723, 0.3511], ["Mg", 0.5329, 0.9319, 0.6023], ["O", 0.4933, 0.462, 0.4484], ["O", 0.1619, 0.3708, 0.8286], ["Mg", 0.9068, 0.7714, 0.6905], ["Mg", 0.7591, 0.202, 0.6578], ["O", 0.3651, 0.4583, 0.5663], ["O", 0.9123, 0.8141, 0.6187], ["O", 0.698, 0.1104, 0.7296], ["O", 0.8127, 0.0314, 0.4484], ["O", 0.8769, 0.1398, 0.6338], ["Hf", 0.6213, 0.8119, 0.8195], ["O", 0.3407, 0.2274, 0.8359], ["Mg", 0.8531, 0.3919, 0.5291], ["O", 0.5657, 0.9629, 0.8229], ["Mg", 0.4619, 0.9936, 0.7635], ["O", 0.0819, 0.1162, 0.4148], ["Mg", 0.7787, 0.173, 0.4233], ["Mg", 0.1864, 0.0409, 0.4401], ["Mg", 0.408, 0.2277, 0.3452], ["O", 0.0468, 0.6381, 0.4521], ["O", 0.1302, 0.4406, 0.6219], ["Mg", 0.7425, 0.9657, 0.7186], ["O", 0.5457, 0.7222, 0.4802], ["O", 0.6074, 0.1615, 0.4441], ["Hf", 0.9464, 0.9038, 0.8001], ["O", 0.9778, 0.7656, 0.7592], ["Mg", 0.1096, 0.0697, 0.7027], ["Mg", 0.1241, 0.5162, 0.4386], ["Mg", 0.9473, 0.5694, 0.2951], ["O", 0.0962, 0.5726, 0.3451], ["O", 0.2239, 0.9972, 0.6797], ["O", 0.2559, 0.8364, 0.2751], ["O", 0.0123, 0.5815, 0.8086], ["O", 0.3639, 0.0053, 0.8869], ["O", 0.3722, 0.1752, 0.4219], ["O", 0.126, 0.0602, 0.7803], ["O", 0.2109, 0.5675, 0.754], ["O", 0.431, 0.5778, 0.6672], ["O", 0.7072, 0.7022, 0.2672], ["Hf", 0.4133, 0.0094, 0.4125], ["O", 0.8159, 0.9856, 0.8067], ["Mg", 0.0856, 0.7168, 0.3844], ["O", 0.7259, 0.6113, 0.7078], ["Mg", 0.6975, 0.4597, 0.6668], ["Mg", 0.875, 0.644, 0.459], ["Mg", 0.5489, 0.7181, 0.2834], ["O", 0.2828, 0.5127, 0.4078], ["Mg", 0.876, 0.1084, 0.3033], ["O", 0.2062, 0.7106, 0.8955], ["O", 0.8167, 0.7475, 0.4129], ["Mg", 0.4064, 0.6789, 0.3744], ["O", 0.3636, 0.7648, 0.6156], ["Mg", 0.274, 0.4552, 0.7123], ["Mg", 0.1321, 0.4143, 0.543], ["O", 0.5785, 0.7789, 0.7461], ["O", 0.2197, 0.0867, 0.2951], ["Mg", 0.7126, 0.8921, 0.5016], ["O", 0.712, 0.238, 0.5747], ["Mg", 0.4385, 0.9691, 0.2806], ["Mg", 0.6186, 0.6562, 0.4234], ["O", 0.942, 0.7726, 0.5156], ["Mg", 0.4913, 0.3284, 0.7854], ["Mg", 0.7128, 0.2891, 0.7507], ["Mg", 0.1133, 0.153, 0.3383], ["O", 0.5707, 0.902, 0.2787], ["Mg", 0.8208, 0.1277, 0.5605], ["Mg", 0.7508, 0.111, 0.8063], ["O", 0.9648, 0.3318, 0.4217], ["Hf", 0.0291, 0.9437, 0.5606], ["Mg", 0.8279, 0.9396, 0.6293], ["O", 0.8701, 0.5729, 0.8936], ["O", 0.0874, 0.6887, 0.6781], ["Mg", 0.7934, 0.6107, 0.7783], ["Mg", 0.3194, 0.5811, 0.6057], ["O", 0.1698, 0.8578, 0.5741], ["O", 0.9156, 0.9764, 0.3321], ["Mg", 0.4276, 0.8023, 0.4886], ["Mg", 0.2031, 0.2546, 0.7896], ["Mg", 0.8296, 0.4398, 0.8419], ["O", 0.4737, 0.2256, 0.5242], ["Mg", 0.0433, 0.4225, 0.7985], ["Mg", 0.0121, 0.2112, 0.463], ["O", 0.6048, 0.3484, 0.3693], ["Mg", 0.1118, 0.696, 0.5254], ["O", 0.9039, 0.9423, 0.7071], ["O", 0.4331, 0.0356, 0.614], ["Hf", 0.1524, 0.7137, 0.7553], ["O", 0.601, 0.7438, 0.3594], ["O", 0.5786, 0.1401, 0.2458], ["O", 0.8659, 0.9717, 0.5513], ["Mg", 0.5907, 0.3163, 0.5818], ["Hf", 0.2537, 0.858, 0.6445], ["Mg", 0.9508, 0.3364, 0.2466], ["O", 0.8424, 0.3772, 0.2978], ["O", 0.8574, 0.1482, 0.2329], ["Mg", 0.3254, 0.0287, 0.5454], ["O", 0.7515, 0.4517, 0.481], ["Mg", 0.2974, 0.3385, 0.4223], ["O", 0.6812, 0.5157, 0.5949], ["O", 0.2453, 0.6081, 0.5117], ["O", 0.6192, 0.9748, 0.5356], ["O", 0.7451, 0.7304, 0.8158], ["O", 0.4969, 0.1798, 0.7458], ["O", 0.9489, 0.2872, 0.5228], ["Hf", 0.5712, 0.3349, 0.4462], ["Mg", 0.822, 0.7712, 0.3313], ["O", 0.4437, 0.7003, 0.8531], ["O", 0.8469, 0.3004, 0.809], ["O", 0.3556, 0.612, 0.3003], ["Mg", 0.1532, 0.8988, 0.3117], ["O", 0.2674, 0.8685, 0.8025], ["Mg", 0.5007, 0.4857, 0.6172], ["Mg", 0.2653, 0.2505, 0.5451], ["O", 0.7466, 0.1263, 0.3497], ["O", 0.3819, 0.9479, 0.4906], ["Mg", 0.5583, 0.6024, 0.7261], ["O", 0.0426, 0.8843, 0.86], ["O", 0.4516, 0.8567, 0.4014], ["O", 0.2077, 0.9137, 0.3916], ["O", 0.688, 0.4224, 0.7948], ["O", 0.2987, 0.3125, 0.3478], ["O", 0.9653, 0.5547, 0.5709], ["Mg", 0.2391, 0.4363, 0.3318], ["O", 0.1268, 0.1336, 0.6022], ["Mg", 0.3247, 0.5367, 0.8162], ["Mg", 0.0711, 0.2488, 0.6415], ["O", 0.0516, 0.2915, 0.31], ["Mg", 0.4126, 0.1476, 0.6759], ["Mg", 0.9992, 0.507, 0.6413], ["H", 0.0673, 0.5818, 0.2037], ["H", 0.5694, 0.191, 0.2179], ["H", 0.7473, 0.7147, 0.2334], ["H", 0.2253, 0.1091, 0.2589], ["H", 0.8105, 0.5834, 0.9167], ["H", 0.3516, 0.2682, 0.8695], ["H", 0.1967, 0.6298, 0.9107], ["H", 0.4179, 0.0725, 0.9119]]}, "structure_after_r2scan": {"lattice_angstrom": [[11.424, 0.0, 0.0], [-5.712, 9.894, 0.0], [0.0, 0.0, 25.75]], "sites_fractional": [["W", 0.2011, 0.6909, 0.06], ["Se", 0.8672, 0.358, 0.9945], ["Se", 0.8667, 0.3564, 0.1244], ["W", 0.3665, 0.0225, 0.0595], ["Se", 0.0341, 0.6908, 0.9959], ["Se", 0.0333, 0.6909, 0.1245], ["W", 0.1996, 0.1901, 0.0592], ["Se", 0.8674, 0.8566, 0.9943], ["Se", 0.8668, 0.8575, 0.125], ["W", 0.3674, 0.5229, 0.0593], ["Se", 0.0334, 0.1898, 0.994], ["Se", 0.0337, 0.1893, 0.1247], ["W", 0.5302, 0.8542, 0.059], ["Se", 0.2, 0.5235, 0.995], ["Se", 0.2009, 0.5222, 0.1241], ["W", 0.5327, 0.3573, 0.0596], ["Se", 0.1999, 0.0226, 0.9944], ["Se", 0.2006, 0.0243, 0.1245], ["W", 0.7005, 0.6911, 0.0598], ["Se", 0.3665, 0.3564, 0.9941], ["Se", 0.3659, 0.3562, 0.1244], ["W", 0.8686, 0.0234, 0.0594], ["Se", 0.5336, 0.6895, 0.9942], ["Se", 0.5327, 0.6895, 0.1244], ["W", 0.7001, 0.1916, 0.0592], ["Se", 0.3653, 0.8562, 0.9945], ["Se", 0.3669, 0.8569, 0.1251], ["W", 0.8665, 0.5235, 0.0599], ["Se", 0.5328, 0.1904, 0.9947], ["Se", 0.5327, 0.1907, 0.1237], ["W", 0.0331, 0.8577, 0.0599], ["Se", 0.7, 0.5239, 0.9952], ["Se", 0.6997, 0.5238, 0.1247], ["W", 0.0329, 0.3552, 0.0595], ["Se", 0.6996, 0.0229, 0.9947], ["Se", 0.6981, 0.0213, 0.1219], ["Mg", 0.889, 0.9453, 0.4102], ["Mg", 0.4676, 0.7666, 0.6846], ["O", 0.9713, 0.7359, 0.3269], ["O", 0.6456, 0.8974, 0.655], ["Mg", 0.5723, 0.1055, 0.518], ["O", 0.3559, 0.8424, 0.7116], ["Mg", 0.3785, 0.8486, 0.8634], ["Mg", 0.85, 0.6398, 0.5764], ["Mg", 0.3746, 0.5293, 0.4946], ["Mg", 0.6559, 0.2386, 0.3218], ["O", 0.1818, 0.0564, 0.513], ["Mg", 0.239, 0.0177, 0.8367], ["Mg", 0.2137, 0.6551, 0.2851], ["O", 0.1934, 0.3251, 0.49], ["Mg", 0.6656, 0.0343, 0.2244], ["O", 0.055, 0.545, 0.2375], ["Mg", 0.0515, 0.7216, 0.8688], ["O", 0.4079, 0.4501, 0.7676], ["O", 0.8165, 0.3864, 0.6854], ["O", 0.4577, 0.1019, 0.3393], ["Mg", 0.6569, 0.9264, 0.3519], ["O", 0.1548, 0.2591, 0.7109], ["O", 0.4982, 0.3244, 0.6544], ["Mg", 0.9386, 0.3499, 0.3485], ["Mg", 0.5443, 0.9524, 0.6105], ["O", 0.4871, 0.4587, 0.4525], ["O", 0.1628, 0.3692, 0.8307], ["Mg", 0.9108, 0.767, 0.6927], ["Mg", 0.7661, 0.2041, 0.6616], ["O", 0.3576, 0.4484, 0.5674], ["O", 0.91, 0.8076, 0.6205], ["O", 0.6968, 0.1089, 0.7325], ["O", 0.8024, 0.026, 0.4493], ["O", 0.8774, 0.1356, 0.6366], ["Hf", 0.6181, 0.8085, 0.8219], ["O", 0.3425, 0.2282, 0.838], ["Mg", 0.8435, 0.3835, 0.5347], ["O", 0.5658, 0.9619, 0.8261], ["Mg", 0.4658, 0.9904, 0.764], ["O", 0.0705, 0.1062, 0.4131], ["Mg", 0.7697, 0.166, 0.4216], ["Mg", 0.184, 0.0411, 0.4391], ["Mg", 0.4233, 0.2512, 0.3519], ["O", 0.046, 0.6352, 0.4526], ["O", 0.1305, 0.4388, 0.6268], ["Mg", 0.7449, 0.9635, 0.7227], ["O", 0.5323, 0.7221, 0.4831], ["O", 0.6037, 0.1585, 0.4448], ["Hf", 0.9473, 0.9047, 0.8021], ["O", 0.975, 0.7601, 0.7637], ["Mg", 0.1065, 0.0662, 0.7044], ["Mg", 0.1061, 0.5081, 0.4288], ["Mg", 0.9406, 0.5683, 0.297], ["O", 0.0836, 0.562, 0.3476], ["O", 0.2193, 0.9912, 0.6821], ["O", 0.2602, 0.8368, 0.2802], ["O", 0.0218, 0.5804, 0.812], ["O", 0.365, 0.0075, 0.8899], ["O", 0.371, 0.1791, 0.425], ["O", 0.1267, 0.0607, 0.7816], ["O", 0.2087, 0.5634, 0.7534], ["O", 0.4286, 0.5775, 0.6662], ["O", 0.6886, 0.668, 0.2714], ["Hf", 0.4142, 0.0089, 0.411], ["O", 0.8134, 0.9833, 0.806], ["Mg", 0.0822, 0.7187, 0.3851], ["O", 0.7234, 0.6108, 0.7098], ["Mg", 0.6949, 0.4575, 0.6697], ["Mg", 0.8706, 0.6374, 0.461], ["Mg", 0.5418, 0.705, 0.2855], ["O", 0.279, 0.5161, 0.4098], ["Mg", 0.8706, 0.1039, 0.2967], ["O", 0.2067, 0.7164, 0.8993], ["O", 0.8086, 0.7414, 0.4175], ["Mg", 0.4059, 0.6872, 0.3763], ["O", 0.375, 0.7754, 0.6112], ["Mg", 0.2644, 0.4536, 0.7082], ["Mg", 0.1222, 0.4105, 0.5445], ["O", 0.5745, 0.7715, 0.7488], ["O", 0.1449, 0.0564, 0.2882], ["Mg", 0.7039, 0.8891, 0.5029], ["O", 0.7068, 0.2257, 0.581], ["Mg", 0.4473, 0.9527, 0.2956], ["Mg", 0.609, 0.6501, 0.4277], ["O", 0.9424, 0.7631, 0.5182], ["Mg", 0.4912, 0.3284, 0.7876], ["Mg", 0.7107, 0.2875, 0.7537], ["Mg", 0.1092, 0.1599, 0.3393], ["O", 0.5853, 0.8951, 0.2762], ["Mg", 0.8192, 0.1213, 0.5635], ["Mg", 0.7504, 0.1101, 0.8094], ["O", 0.9569, 0.3219, 0.4199], ["Hf", 0.0243, 0.9362, 0.5615], ["Mg", 0.8271, 0.934, 0.6322], ["O", 0.8651, 0.5866, 0.8912], ["O", 0.0867, 0.6897, 0.6795], ["Mg", 0.7847, 0.6118, 0.7809], ["Mg", 0.3153, 0.5821, 0.6031], ["O", 0.1712, 0.8558, 0.575], ["O", 0.852, 0.9523, 0.3367], ["Mg", 0.4203, 0.7961, 0.5177], ["Mg", 0.2062, 0.2568, 0.7894], ["Mg", 0.8343, 0.4458, 0.843], ["O", 0.475, 0.2178, 0.5261], ["Mg", 0.043, 0.4181, 0.8002], ["Mg", 0.0033, 0.2055, 0.4634], ["O", 0.6136, 0.3582, 0.3753], ["Mg", 0.1035, 0.6897, 0.527], ["O", 0.9039, 0.9357, 0.7103], ["O", 0.4316, 0.0419, 0.6177], ["Hf", 0.1529, 0.711, 0.7563], ["O", 0.5907, 0.7257, 0.3618], ["O", 0.5678, 0.122, 0.2473], ["O", 0.8605, 0.9636, 0.5524], ["Mg", 0.5777, 0.2952, 0.5887], ["Hf", 0.2547, 0.859, 0.6451], ["Mg", 0.9415, 0.3392, 0.2436], ["O", 0.8325, 0.377, 0.2941], ["O", 0.8523, 0.1522, 0.2267], ["Mg", 0.322, 0.0241, 0.5431], ["O", 0.7505, 0.4484, 0.4859], ["Mg", 0.2955, 0.3398, 0.4243], ["O", 0.6752, 0.5022, 0.5969], ["O", 0.2465, 0.6063, 0.5247], ["O", 0.614, 0.9687, 0.5415], ["O", 0.7458, 0.7315, 0.8225], ["O", 0.4939, 0.1756, 0.7501], ["O", 0.9401, 0.2806, 0.5244], ["Hf", 0.5696, 0.3338, 0.4518], ["Mg", 0.8029, 0.7547, 0.3349], ["O", 0.4385, 0.6972, 0.8541], ["O", 0.846, 0.3002, 0.8122], ["O", 0.3485, 0.6094, 0.3016], ["Mg", 0.1515, 0.9003, 0.311], ["O", 0.2682, 0.8665, 0.803], ["Mg", 0.4946, 0.4775, 0.6175], ["Mg", 0.2548, 0.2448, 0.5454], ["O", 0.7488, 0.1362, 0.3463], ["O", 0.3838, 0.9396, 0.4897], ["Mg", 0.5511, 0.5959, 0.7254], ["O", 0.0468, 0.8903, 0.8623], ["O", 0.4617, 0.8807, 0.3775], ["O", 0.2069, 0.9143, 0.3922], ["O", 0.688, 0.4229, 0.7969], ["O", 0.2937, 0.3106, 0.349], ["O", 0.962, 0.5479, 0.5741], ["Mg", 0.2324, 0.4365, 0.3335], ["O", 0.1214, 0.1268, 0.603], ["Mg", 0.3245, 0.5345, 0.815], ["Mg", 0.0706, 0.2443, 0.6426], ["O", 0.0445, 0.2861, 0.3085], ["Mg", 0.4067, 0.1448, 0.6811], ["Mg", 0.9996, 0.5068, 0.6445], ["H", 0.0692, 0.5919, 0.2048], ["H", 0.5239, 0.1569, 0.2258], ["H", 0.7263, 0.6691, 0.2381], ["H", 0.1636, 0.0856, 0.2527], ["H", 0.8032, 0.6202, 0.8944], ["H", 0.3462, 0.2697, 0.871], ["H", 0.1972, 0.6279, 0.9001], ["H", 0.4433, 0.0928, 0.8978]]}, "definitions": "The barrier for holes is the channel's valence edge less the insulator's, and that for electrons is the insulator's conduction edge less the channel's. By our own rule, the glass's valence edge passes over one filled level for every 20 anions, which in oxides usually puts it 0.2 to 0.7 eV under the highest, and with nitrogen can put it further. Its conduction edge passes over up to as many empty levels that are spread over fewer than ten atoms.", "run_times": ["r²SCAN and HSE06 on the channel in our DFT code, 2 runs (3 to 12 atoms): 24 to 45 s each on 16 vCPUs (AMD EPYC, Intel Xeon).", "melt, quench and vibrations of the glass with PET-MAD, 6 runs (126 atoms): 3,063 to 3,180 s each on 4 vCPUs (AMD EPYC).", "r²SCAN relaxation of the glass in our DFT code, 6 runs (126 atoms): 109 to 370 s each on 16 vCPUs (AMD EPYC, Intel Xeon).", "levels of the glass in our DFT code, once with HSE06 and twice with dielectric-dependent PBE0, 6 runs (126 atoms): 371 to 721 s each on 16 vCPUs (AMD EPYC).", "melt and quench of the film with PET-MAD, 16 runs (161 atoms): 1,849 to 4,138 s each on 4 vCPUs (AMD EPYC, Intel Xeon).", "relaxation of the sheet on the film with PET-MAD and D3, 16 runs (197 atoms): 452 to 980 s each on 4 vCPUs (AMD EPYC).", "r²SCAN+rVV10 relaxation of the stack in our DFT code, 16 runs (197 atoms): 108 to 332 s each on 16 vCPUs (AMD EPYC, Intel Xeon)."]}